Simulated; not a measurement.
{"formula": "GeAs2O4", "space_group": "P2_1/c", "property": "point defect", "of": {"defect": "Ge on As's site", "site": ["As", "4e", 0.2713, 0.5867, 0.7144]}, "method": {"name": "r²SCAN supercell at one k-point, searched from several starting structures in PBEsol, corrected for its size, and set against HSE06's band edges", "program": "VASP 6.6.1, with our DFT code for the band edges and the permittivity, and pydefect 0.10.1 for the correction", "known_error": "This sort of defect wasn't checked systematically, but donors' levels deeper than 0.1 eV were 0.4 eV from measured ones on average, and anion vacancies' 0.6 eV, and localised holes were up to 0.8 eV too deep; formation energies were 0.5 eV off for Schottky and Frenkel pairs, nearly all in halides, and a like calculation of neutral oxygen vacancies was 0.8 eV off."}, "notes": ["Charges from +1 to −1 were calculated, in a supercell of 84 atoms whose images lie 10.5 Å apart. There, at one mean-value k-point, away from Γ, VASP relaxed nine defect structures with PBEsol, and then, with r²SCAN, the best at each charge that the defect held. A relaxation stops, often at its first step in the second functional, once it is predicted to gain under 4 meV more in the first or 8 meV in the second, and that gain is counted. One that runs out of steps may have up to 50 meV left. The size correction (after Kumagai and Oba) uses a static permittivity of 7.8 to 16.6 by axis. Of two sites it is on the one that is lowest at a charge of −1, by 0.07 eV in PBEsol. Its other charges were started only there, and on another site its levels may differ.", "The remaining notes are on the crystal's structure and ground state.", "The gap in r²SCAN is typically 20 to 30% too narrow, by our tests."], "caution": "Some of these results are doubtful; see the notes after them.", "values": {"host_band_gap_eV": 3.98, "stable_charges": [0, -1], "further_charges_may_be_stable": true, "transition_levels": [{"charges": "0/-1", "above_valence_band_eV": 1.16, "below_conduction_band_eV": 2.82, "kind": "hole localised at the defect"}], "formation_energy_with_fermi_level_at_valence_band_top_eV": {"0": 1.38, "-1": 2.54}, "formation_energy_with_fermi_level_in_mid_gap_eV": 0.55, "growth_for_these_energies": {"favours_the_defect": "most", "chemical_potentials_from_elements_at_0_K_eV": {"Ge": -1.24, "As": 0.0}, "in_equilibrium_with": ["the phases into which the crystal would decompose, in its place", "elemental As", "solid As₂O₃ from the Materials Project", "solid GeO₂ from the Materials Project"]}, "unpaired_electrons": {"0": 1, "-1": 0}}, "structure": {"cell": {"a": 6.948, "b": 11.802, "c": 5.835, "beta": 110.27}, "sites": [["Ge", "4e", 0.0034, 0.1766, 0.4376], ["As", "4e", 0.2713, 0.5867, 0.7144], ["As", "4e", 0.3775, 0.1403, -0.0005], ["O", "4e", 0.1661, 0.703, 0.5212], ["O", "4e", 0.1737, 0.2269, 0.8097], ["O", "4e", 0.2173, 0.0172, 0.972], ["O", "4e", 0.4613, 0.1056, 0.7471]], "relaxed_in": "r²SCAN", "starting_structure": "a guess, made by putting other elements into another crystal's structure, and relaxing or resizing it with learned potentials"}, "ground_state": {"method": "r²SCAN", "program": "our DFT code", "energy_above_hull_meV_per_atom": 147, "magnetic_order": "none"}, "notes_on_the_results": {"notes": ["Aligned by the mean electrostatic potential, HSE06's valence-band top lies 0.36 eV below r²SCAN's, and its conduction-band bottom 0.37 eV above r²SCAN's, whose gap is 3.25 eV with the supercell's settings. Unless it is said below, a deep level stays put while those edges move, so its depth changes by that edge's shift.", "At the level (0/−1) the hole is localised on a single Ge (one with 3 O neighbours). Its energy is taken from the orbital that it empties, in the distorted cell with that orbital filled, since r²SCAN would spread it out, and moves with the valence-band top from r²SCAN to HSE06. In our tests holes that spread this far over their neighbours came out 0.2 to 0.3 eV too deep in a cell of the usual size. It isn't known whether the defect can turn positive, since no starting structure put a second hole into the first one's distortion.", "At a charge of −1, it has 3 O at 1.92 Å, where As had 3 O at 1.77 to 1.81 Å. At a charge of 0 the defect has the localised hole. 45% of its orbital is on one Ge, with 32% in all on three O nearby. The Ge's 3 bonds to O, of 1.92 Å, shorten by between 0.08 and 0.12 Å. The Ge moves 0.23 Å relative to those neighbours. Another bond of 2.07 Å, between one Ge and one O, lengthens by 0.21 Å.", "These energies put the crystal 147 meV per atom above its competing phases of other formulas, so it is taken as level with them, which narrows the chemical potentials' range or fixes them.", "The following capture's numbers are only for information, and aren't settled, since the carrier is loosely trapped, and in GaN such a one's emission came out 0.8 eV too low. At a charge of 0 the defect can capture an electron from the conduction-band bottom, which frees 2.82 eV. The atoms then move, by 3.1 amu^½ Å in mass-weighted distance, and give 1.05 eV to phonons, so the emission peaks at 1.78 eV. Of that relaxation, 0.30 eV is the correction for the cell's size, mostly for the ions' polarisation beyond it. The motion and its forces are only those within the cell. By the forces that set off that motion, the phonons' mean energy is 63 meV, and so the Huang–Rhys factor is 17. That makes the band 0.61 eV wide at half its height in the cold, and 0.66 eV at 300 K. The two states' parabolas cross 0.75 eV up, which is the classical barrier to capture without light. Any error in HSE06's gap passes into these energies.", "These further numbers aren't settled. A state at a charge of +1 isn't counted, since this method can't put a further, loosely held hole on the same footing as the trapped first one. If it is counted, then by r²SCAN's own states, at +1, 0 and −1, without the trapped one, (+1/0) lies 0.30 eV above the valence-band top.", "A separate search, for the crystal's doping limits, found this defect lower, with a formation energy at the valence-band top of 0.47 eV at a charge of +1, though perhaps on another site. So a stable charge or a level may be missing or wrong here. By this method a hole also traps itself in the perfect crystal, by 0.59 eV, so no more than the rest of its depth binds it to the defect.", "O₂ is taken as no richer than at 1000 K and 1 bar, and all else is at 0 K. With the Fermi level less than 1.44 eV below the conduction-band bottom its energy is below zero, so it would form until it had pushed the Fermi level back. No growth is in equilibrium with so unstable a crystal. Its own atoms' chemical potentials are on average 0.15 eV higher than those that are used, and one element's may be many times that, which would shift the formation energies, but not the levels.", "Only the nearest neighbours are listed, so longer bonds may be left out. HSE06 often makes so wide a gap too narrow, by a few tenths of an eV or, in the widest, by over 2 eV, so levels may lie further from one edge or both than is given, and one just inside the true gap may be missed. The edges' error also passes into the formation energies of charged states, and of those with a shallow or localised carrier."]}, "run_times": {"this_property": ["Our DFT code, r²SCAN single point (28 atoms, 24 k-points): 35 s on 4 vCPUs (Intel Xeon).", "Our DFT code, HSE06 single point with band energies (28 atoms, 12 k-points, bands at 4 k-points): 1.8 min on 16 vCPUs (AMD EPYC).", "Our DFT code, r²SCAN single point with band energies (28 atoms, 48 k-points, bands at 4 k-points): 14 s on 16 vCPUs (Intel Xeon).", "Our DFT code, r²SCAN DFPT Γ-point phonons, permittivity and Born charges with their ground state (28 atoms, 24 k-points, further k-points of its own for the field's response): 50 s on 16 vCPUs (AMD EPYC).", "pydefect, finite-size charge corrections, 17 runs: 2 to 4 s each on 4 vCPUs, summing to 42 s.", "Its runs, timed or not, include those on the perfect crystal, and any on an element, but not those behind its hull of competing phases."]}}